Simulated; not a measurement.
{"formula": "Ba3(BO3)P", "space_group": "P6_3/mmc", "property": "Seebeck coefficient against doping and temperature", "of": {"carriers": "electrons"}, "method": {"name": "Boltzmann equation at a constant relaxation time, on HSE06's bands with spin–orbit coupling, as our own script fitted them to its levels and r²SCAN's", "program": "The DFT code and BoltzTraP2 26.3.1", "known_error": "In our only tests with gaps over 1 eV in r²SCAN, on three oxides and TiCoSb, whose gaps reach 2.2 eV, it fell short of all 14 measured coefficients, typically by a third. Our checks add no k-points between the lines that a note describes, so a value can occasionally be off by several times what they show, above all where many bands cross near an edge, as in a supercell."}, "notes": ["Each mass is that of one parabolic band with as many electrons and the same conductivity or Seebeck coefficient.", "The values without an axis are for grains of all orientations side by side.", "While one sign of carrier conducts, the coefficient depends on how the relaxation time changes with energy, and not on its length. The second set of values has scattering in proportion to the density of states, which in doped crystals missed measurements by more, nearly always falling short, and sometimes had the wrong sign.", "The highest power factor is sought among the dopings of 10¹⁷ to 10²¹ per cm³ that give the coefficient the carriers' own sign, and leave the Fermi level within 0.5 eV of the gap.", "Doping only moves the Fermi level in the static crystal's bands, which is crude at 10²¹ per cm³. Phonon drag and polarons are left out, and whether the crystal can be so doped or so heated isn't calculated.", "The remaining notes are on the crystal's structure and ground state.", "The gap in r²SCAN is typically 20 to 30% too narrow, by our tests."], "structure": {"cell": {"a": 5.515, "c": 13.615}, "sites": [["Ba", "2b", 0, 0, 0.25], ["Ba", "4f", "1/3", "2/3", 0.5989], ["B", "2c", "1/3", "2/3", 0.25], ["P", "2a", 0, 0, 0], ["O", "6h", 0.4785, 0.957, 0.25]], "relaxed_in": "r²SCAN", "starting_structure": "a measured one from the Crystallography Open Database"}, "values": {"net_doping_per_cm3": [1e+18, 1e+19, 1e+20, 1e+21], "seebeck_coefficient_microvolt_per_K": {"300 K": [-564, -367, -182, -64], "600 K": [-665, -467, -274, -116], "900 K": [-728, -530, -334, -158]}, "seebeck_coefficient_with_scattering_by_density_of_states_microvolt_per_K": {"300 K": [-507, -312, -133, null], "600 K": [-598, -400, -207, -44], "900 K": [-656, -458, -262, -89]}, "seebeck_coefficient_by_axis_microvolt_per_K": {"a": {"300 K": [-566, -368, -183, -71], "600 K": [-676, -478, -286, -135], "900 K": [-747, -549, -354, -180]}, "c": {"300 K": [-563, -366, -181, -59], "600 K": [-657, -459, -266, -100], "900 K": [-712, -514, -317, -136]}}, "conductivity_over_relaxation_time_1e18_per_ohm_m_s": {"300 K": [0.028, 0.28, 2.7, 22], "600 K": [0.024, 0.24, 2.4, 20], "900 K": [0.02, 0.2, 1.9, 16]}, "conductivity_over_relaxation_time_by_axis_1e18_per_ohm_m_s": {"a": {"300 K": [0.017, 0.17, 1.7, 15], "600 K": [0.016, 0.16, 1.5, 14], "900 K": [0.014, 0.14, 1.4, 12]}, "c": {"300 K": [0.048, 0.48, 4.7, 37], "600 K": [0.041, 0.41, 4.0, 31], "900 K": [0.032, 0.32, 3.1, 25]}}, "fermi_level_above_the_conduction_band_bottom_eV": {"300 K": [-0.1, -0.04, 0.03, 0.18], "600 K": [-0.27, -0.15, -0.02, 0.15], "900 K": [-0.46, -0.28, -0.1, 0.11]}, "conductivity_mass_in_electron_masses": {"300 K": [1.0, 1.0, 1.0, 1.3], "600 K": [1.2, 1.2, 1.2, 1.4], "900 K": [1.4, 1.4, 1.5, 1.7]}, "seebeck_mass_in_electron_masses": {"300 K": [1.7, 1.7, 1.8, 2.2], "600 K": [1.9, 1.9, 1.9, 2.2], "900 K": [2.1, 2.1, 2.1, 2.2]}, "highest_power_factor_over_relaxation_time_1e10_W_per_m_K2_s": {"300 K": 9.4, "600 K": 27, "900 K": 41}, "doping_at_that_power_factor_per_cm3": {"300 K": 2e+20, "600 K": 7e+20, "900 K": 1e+21}, "seebeck_coefficient_at_that_power_factor_microvolt_per_K": {"300 K": -137, "600 K": -133, "900 K": -160}, "gap_of_these_bands_eV": 2.27}, "ground_state": {"method": "r²SCAN", "program": "dft", "energy_above_hull_meV_per_atom": 0, "magnetic_order": "none"}, "notes_on_the_results": {"notes": ["The bands are r²SCAN's, corrected by a fit to HSE06's own levels at 36 k-points. Near the edges the fit misses a point that is left out of it by about 3 meV, on average.", "The bands have a gap of 2.27 eV, against a gap of 1.76 eV in r²SCAN with spin–orbit coupling.", "The sums count the calculated bands' states within 1.2 eV of the band edges, with BoltzTraP2's limit on the Fermi function's argument (fd._FD_XMAX) set to 60. For the second set, our script finds the mean squared velocity at each energy in bins of 0.005 meV, on up to eight randomly shifted k-meshes.", "BoltzTraP2 interpolated the bands from 434 k-points that symmetry leaves distinct, and misses further points near the edges by about 1 meV. The crystal's lattice planes lie up to 13.6 Å apart, so each k-point near a band edge was put on a line of 12 across the zone, at right angles to those planes. As a check, the sums were repeated with lines of half as many, and with a Fourier series that is smoother from one line to the next, each time with other random shifts. That changes the given tables of Seebeck coefficients and conductivities by 5% or less, with a coefficient's size taken as at least 86 μV/K and at most 500. Any that it changes by over 5%, or doesn't give, is null, as is an axis's coefficient wherever its conductivity is. So is any mass or power factor that rests on one, or itself changes by over 10%, or whose best doping isn't settled."]}, "run_times": {"this_property": ["r²SCAN+SOC single point with band energies, 7 runs (16 atoms, 32 k-points): from 12 s (bands at 6 k-points) to 1.8 min (bands at 97 k-points) on 16 vCPUs, summing to 6.1 min.", "Gaussian-process model of a hybrid's correction to the bands, 3 runs: 1 s each on 4 vCPUs (Intel Xeon), summing to 3 s.", "HSE06+SOC single point with band energies, 2 runs (16 atoms, 18 k-points, light settings): 3.4 min (bands at 12 k-points) and 3.8 min (bands at 18 k-points) on 16 vCPUs (AMD EPYC).", "BoltzTraP2, band interpolation and Boltzmann transport, 3 runs (16 atoms, 12 bands): from 10 s (434 irreducible k-points) to 14 s (407 irreducible k-points) on 4 vCPUs (AMD EPYC), summing to 38 s.", "Together these used 3.6 vCPU-hours."]}}